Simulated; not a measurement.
{"formula": "K3NaTe4", "space_group": "Immm", "property": "band gap", "method": {"name": "HSE06, without phonons or spin–orbit coupling, but for the values that name the coupling", "program": "dft", "known_error": "In our tests on 27 semiconductors to which it gave under 1 eV, HSE06 missed the measured gap by 0.2 eV on average."}, "notes": ["HSE06's band edges were sought on its k-mesh, at points where the ground state's bands lie at or near their edges, and where its own levels pointed to a narrower gap. So a place that symmetry doesn't fix is usually taken from those bands, and is only rough.", "The change that spin–orbit coupling makes to the gap is from HSE06 made self-consistent with it.", "In our tests on 16 gaps under 4 eV, HSE06 with the coupling was 0.2 eV narrower than measured on average, and it can be 1 eV narrower in an ionic crystal.", "Coordinates of k are in the reciprocal axes of the conventional cell."], "structure": {"cell": {"a": 5.146, "b": 6.509, "c": 19.222}, "sites": [["K", "2a", 0, 0, 0], ["K", "4j", 0.5, 0, 0.2946], ["Na", "2c", 0.5, 0.5, 0], ["Te", "8l", 0, 0.2865, 0.3749]], "relaxed_in": "r²SCAN+rVV10", "starting_structure": "a calculated one from the Alexandria database"}, "values": {"band_gap_eV": 0.63, "gap_type": "indirect", "valence_top_at": "Γ", "conduction_bottom_at": "near k = (0, 0.5, 0)", "least_direct_gap_eV": 1.21, "least_direct_gap_at": "near k = (0, 0.5, 0)", "band_gap_with_spin_orbit_eV": 0.55, "least_direct_gap_with_spin_orbit_eV": 1.18}, "ground_state": {"method": "r²SCAN+rVV10", "program": "dft", "energy_above_hull_meV_per_atom": 88, "band_gap_eV": 0.16, "band_gap_with_spin_orbit_eV": 0.11, "magnetic_order": "none"}, "run_times": {"this_property": ["HSE06 single point with band energies, 2 runs (8 atoms, bands at 2 k-points): 10 s (15 k-points) and 21 s (48 k-points) on 16 vCPUs (Intel Xeon).", "HSE06+SOC single point with band energies (8 atoms, 15 k-points, bands at 2 k-points): 80 s on 16 vCPUs (Intel Xeon).", "Together these used 30 vCPU-minutes."]}}